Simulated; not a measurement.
{"formula": "AuP2O6", "space_group": "C2/c", "property": "refractive index and optical absorption", "method": {"name": "r²SCAN by independent particles, moved to HSE06's gap, without excitons, local fields, phonons or spin–orbit coupling", "program": "dft", "known_error": "We have no test on magnets, and in our tests on 54 other crystals with direct gaps over 1.2 eV, it missed the refractive index measured below the gap by 3% on average."}, "notes": ["Spin–orbit coupling, which is left out, narrows the band gap by an estimated 0.08 eV, and may move the onsets by as much.", "The onsets share the error of HSE06's gap. We have no test on such magnets, and in our tests on 44 magnetic insulators of 3d metals HSE06 missed the measured gap by 0.7 eV on average.", "Coordinates of k are in the reciprocal axes of the conventional cell.", "The remaining notes are on the crystal's structure and ground state.", "r²SCAN can choose the wrong magnetic order, or give one to a crystal that really has none."], "caution": "Some of these results are doubtful; see the notes after them.", "values": {"refractive_index_at_long_wavelengths": 1.7, "electronic_permittivity": 2.9, "refractive_index_at_589_nm": 1.74, "refractive_index_at_589_nm_by_polarisation": {"at 29° from c": 1.62, "along b": 1.77, "at 35° from a": 1.82}, "birefringence_at_long_wavelengths": 0.158, "birefringence_at_589_nm": 0.203, "abbe_number": null, "onset_of_direct_absorption_at_1_per_μm_eV": 2.73, "onset_above_band_gap_eV": 0.1, "onset_of_direct_absorption_at_10_per_μm_eV": 2.73, "direct_absorption_at_589_nm_per_μm": 0, "efficiency_of_an_ideal_solar_cell_0.5_μm_thick_by_direct_absorption_percent": 1.6}, "structure": {"cell": {"a": 9.276, "b": 12.212, "c": 4.6, "beta": 96.28}, "sites": [["Au", "4e", 0, 0.2195, 0.25], ["P", "8f", 0.2243, 0.4258, 0.451], ["O", "8f", 0.1163, 0.0946, 0.4956], ["O", "8f", 0.1213, 0.3373, 0.515], ["O", "8f", 0.1838, 0.4658, 0.1233]], "relaxed_in": "r²SCAN", "starting_structure": "a calculated one from the Alexandria database"}, "ground_state": {"method": "r²SCAN", "program": "dft", "energy_above_hull_meV_per_atom": 40, "magnetic_order": "antiferromagnetic"}, "notes_on_the_results": {"notes": ["Every transition is moved up by 1.38 eV, which makes the least direct gap 2.73 eV, as in HSE06. The band gap in HSE06 is 2.63 eV, and without phonons nothing is absorbed between the two.", "The transition across r²SCAN's least direct gap, at the zone-boundary point k = (0, 0, 0.5), is weak: its Kane energy 2|p|²/m is 0.03 eV, as a mean over polarisations. No transition at that point up to 3.0 eV higher has a mean Kane energy of 1 eV. But absorption is strong just above that gap, so the transition across the least direct gap doesn't describe the edge.", "Up to 10 eV, the mean ε₂, smoothed, has peaks of 0.57 at 4.7 eV, 1.4 at 6.1 eV and 2.6 at 9.3 eV.", "The mean index rises by 0.0720 from 656 to 486 nm, for an Abbe number of 10.3, which doesn't count, since the crystal absorbs at or near those wavelengths.", "Sunlight (AM1.5G) offers 4.7 mA/cm² above the band gap of 2.63 eV, of which a film 500 nm thick on a mirror, with no reflection at its front, absorbs 0.8 by direct transitions. With only the radiative loss of a perfect absorber with that gap, a film's efficiency would be 1.6%. That is as uncertain as the absorption near the edge.", "The shift exceeds the gap that it corrects, so the strength of the absorption near the edge is uncertain. Where that absorption is strong, the index is uncertain too, even at long wavelengths. In a magnet one shift for all transitions is crude, and those within an ion's own shell, which colour many such crystals, are missing. If p, d or f levels of Au form a band edge, spin–orbit coupling mixes them, which can brighten a weak or forbidden transition, though not one that parity forbids.", "The remaining notes are on the crystal's structure and ground state.", "Without a U, the gap in r²SCAN of a compound with moments on an open d shell can be several times too narrow."]}, "run_times": {"this_property": ["HSE06 single point with band energies (18 atoms, 36 k-points, bands at 5 k-points, spin-polarised): 77 s on 16 vCPUs (AMD EPYC).", "r²SCAN single point with independent-particle optics, 2 runs (18 atoms, 144 k-points, spin-polarised): 43 s (1 k-point for the optics, 24 empty bands) and 5.6 min (56 empty bands) on 16 vCPUs (AMD EPYC).", "Together these used 2.0 vCPU-hours."]}}